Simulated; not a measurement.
{"formula": "Ga2TeS2", "space_group": "I4_1md", "property": "point defect", "of": {"defect": "Te on S's site"}, "method": {"name": "r²SCAN+rVV10 supercell at one k-point, searched from several starting structures in PBEsol, corrected for its size, and set against HSE06's band edges", "program": "VASP 6.6.1, with our DFT code for the band edges and the permittivity, and pydefect 0.10.1 for the correction", "known_error": "This sort of defect wasn't checked systematically, but donors' levels deeper than 0.1 eV were 0.4 eV from measured ones on average, and anion vacancies' 0.6 eV; formation energies were 0.5 eV off for Schottky and Frenkel pairs, nearly all in halides, and a like calculation of neutral oxygen vacancies was 0.8 eV off."}, "notes": ["Charges from +2 to −2 were calculated, in a supercell of 50 atoms whose images lie 10.1 Å apart. There, at one mean-value k-point, away from Γ, VASP relaxed 16 defect structures with PBEsol, and then, with r²SCAN+rVV10, the best at each charge that the defect held. A relaxation stops, often at its first step in the second functional, once it is predicted to gain under 4 meV more in the first or 8 meV in the second, and that gain is counted. One that runs out of steps may have up to 50 meV left. The size correction (after Kumagai and Oba) uses a static permittivity of 7.4 to 9.1 by axis.", "The remaining notes are on the crystal's structure and ground state.", "The gap in r²SCAN+rVV10 is typically 20 to 30% too narrow, by our tests.", "With spin–orbit coupling a gap in r²SCAN+rVV10 is usually too narrow, so it needn't be nearer the real one than the gap without."], "caution": "Some of these results are doubtful; see the notes after them.", "structure": {"cell": {"a": 7.079, "c": 10.117}, "sites": [["Ga", "8b", 0, 0.2222, 0], ["Te", "4a", 0, 0, 0.5883], ["S", "8b", 0, 0.2579, 0.2248]], "relaxed_in": "r²SCAN+rVV10", "starting_structure": "a calculated one from the Materials Project"}, "values": {"host_band_gap_eV": 3.02, "stable_charges": [0, -2], "transition_levels": [{"charges": "0/-2", "above_valence_band_eV": 2.69, "below_conduction_band_eV": 0.33}], "formation_energy_with_fermi_level_at_valence_band_top_eV": {"+2": 0.92, "+1": 0.39, "0": 0.26, "-1": 3.24, "-2": 5.63}, "formation_energy_with_fermi_level_in_mid_gap_eV": 0.26, "growth_for_these_energies": {"favours_the_defect": "most", "chemical_potentials_from_elements_at_0_K_eV": {"Te": 0.0, "S": -0.77}, "in_equilibrium_with": ["solid Ga₂Te₃ from the Materials Project"]}, "opposite_growth": {"chemical_potentials_from_elements_at_0_K_eV": {"Te": 0.0, "S": -0.63}, "in_equilibrium_with": ["solid Ga₂S₃ from the Materials Project"], "adds_to_formation_energy_eV": 0.14}, "capture_of_a_carrier": {"charge_before": -2, "captures": "hole", "zero_phonon_line_eV": 2.4, "relaxation_energy_eV": 0.52, "mean_phonon_energy_meV": 19, "huang_rhys_factor": 27.6, "classical_barrier_to_nonradiative_capture_eV": 1.7, "emission_peak_if_radiative_eV": 1.88, "emission_width_at_300_K_eV": 0.39}}, "ground_state": {"method": "r²SCAN+rVV10", "program": "our DFT code", "energy_above_hull_meV_per_atom": 0, "magnetic_order": "none"}, "notes_on_the_results": {"notes": ["Aligned by the mean electrostatic potential, HSE06's valence-band top lies 0.30 eV below r²SCAN+rVV10's, and its conduction-band bottom 0.28 eV above r²SCAN+rVV10's, whose gap is 2.43 eV with the supercell's settings. These values leave out spin–orbit coupling, which narrows the ground state's gap by 0.12 eV. Unless it is said below, a deep level stays put while those edges move, so its depth changes by that edge's shift.", "The level (0/−2) takes more than one electron at once (negative U), and there the charge −1 lies 0.29 eV higher. No positive state was found to be stable in the gap (though the crossing (+1/0) lies only 0.13 eV inside the valence band).", "At a charge of 0, it has 3 Ga at 2.57 to 2.62 Å, where S had 3 Ga at 2.29 to 2.34 Å, and lies 0.4 Å off the site. At a charge of −2, it has 3 Ga at 2.58 to 2.81 Å, where S had 3 Ga at 2.29 to 2.34 Å, and lies 0.4 Å off the site, and one Te atom has moved 0.7 Å away from the defect's site.", "At a charge of −2 the defect can capture a hole from the valence-band top, which frees 2.40 eV. The atoms then move, by 7.1 amu^½ Å in mass-weighted distance, and give 0.52 eV to phonons, so the emission peaks at 1.88 eV. Of that relaxation, 0.06 eV is the correction for the cell's size, mostly for the ions' polarisation beyond it. The motion and its forces are only those within the cell. By the forces that set off that motion, the phonons' mean energy is 19 meV, and so the Huang–Rhys factor is 28. That makes the band 0.23 eV wide at half its height in the cold, and 0.39 eV at 300 K. The two states' parabolas cross 1.7 eV up, which is the classical barrier to capture without light. Any error in HSE06's gap passes into these energies. This capture is at the level (−1/−2), 2.40 eV above the valence-band top and 0.62 eV below the conduction-band bottom. That isn't among the levels above, since the state at a charge of −1 misses being stable by 0.29 eV where it comes nearest. In that state, with one unpaired electron and 55% of the atoms' spin on two Ga and one Te, it has 3 Ga at 2.61 to 2.65 Å, where S had 3 Ga at 2.29 to 2.34 Å, and lies 0.3 Å off the site. Stiff modes rule the phonons' mean energy, so the Huang–Rhys factor is a lower bound. In our tests in GaN, this method's emission peaks were 0.15 to 0.9 eV too low.", "With the Fermi level less than 0.20 eV below the conduction-band bottom its energy is below zero, so it would form until it had pushed the Fermi level back.", "At a charge of +2 and +1, where it isn't stable, the last carriers may be the band's own, which only so small a cell holds near the defect. An electron that might trap itself beside it wasn't sought. Only the nearest neighbours are listed, so longer bonds may be left out. HSE06 often makes so wide a gap too narrow, by a few tenths of an eV or, in the widest, by over 2 eV, so levels may lie further from one edge or both than is given, and one just inside the true gap may be missed. The edges' error also passes into the formation energies of charged states, and of those with a shallow or localised carrier."]}, "run_times": {"this_property": ["Our DFT code, r²SCAN single point, 2 runs (10 atoms): 7 s (75 k-points) and 13 s (144 k-points) on 4 vCPUs.", "Our DFT code, r²SCAN single point with band energies, 3 runs (10 atoms, 75 k-points): from 12 s (bands at 4 k-points) to 16 s (bands at 43 k-points) on 4 vCPUs, summing to 42 s.", "Our DFT code, HSE06 single point with band energies (10 atoms, 75 k-points, bands at 2 k-points): 81 s on 16 vCPUs (AMD EPYC).", "Our DFT code, r²SCAN DFPT Γ-point phonons, permittivity and Born charges with their ground state (10 atoms, 75 k-points, further k-points of its own for the field's response): 33 s on 16 vCPUs (AMD EPYC).", "pydefect, finite-size charge corrections, 19 runs: 2 to 3 s each on 4 vCPUs (AMD EPYC), summing to 49 s.", "Its runs, timed or not, include those on the perfect crystal, and any on an element, but not those behind its hull of competing phases."]}}